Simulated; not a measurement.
{"material": "amorphous Pr₀.₈B₀.₂O₁.₅ on monolayer WS₂", "family": "amorphous insulators on monolayer channels", "design": {"channel": "WS2", "host": "Pr", "guest": "B", "share": 0.2, "nitrogen": 0}, "what": "one periodic stack of amorphous Pr₀.₈B₀.₂O₁.₅ and monolayer WS₂, with two interfaces", "formula": "Pr35W12B9H8O70S24", "method": "A stack is periodic, with one perfect trigonal prismatic sheet of 12 formula units between the two faces of a film of the insulator. The film was melted and quenched alone by the learned potential PET-MAD, with every mass set to 25 u, and four hydrogens on each face, which extra anions balance (two H₂O in an oxide). Restraints kept it within 21 Å, the anions apart, and each hydrogen on an anion near its face. That potential, with D3's dispersion, laid the sheet on the film and set the stack's height. Then r²SCAN+rVV10 relaxed its atoms for up to about eight steps at Γ, and r²SCAN at one other k-point lined up the sheet and the film's middle by the potentials at their atoms. The insulator's edges are medians over 6 cells of the glass alone, which PET-MAD quenched and r²SCAN relaxed. They are from PBE0 with 1/ε∞ of exact exchange, in one snapshot of PET-MAD's zero-point and 300 K vibrations. The sheet is cut from the 2H crystal, as r²SCAN+rVV10 relaxes that. Its edges are the free sheet's in HSE06, each moved as spin–orbit coupling moves r²SCAN's. The code is our DFT code, but for the crystal, the spin–orbit shifts and the glass's ε∞, which are VASP's.", "check_against_measurements": {"summary": "This method failed its check, against 20 barriers for holes by photoemission on MoS₂ and WS₂ of one or more layers. A change of insulator was 1.31 eV off (root mean square), where 0.5 was allowed and predicting no change gives 1.28. The values were 1.0 eV off, and the worst, one each of TiO₂ and ZnO, 2.5 eV. Three changes of channel on silica were 0.95 eV off, against 0.57. Six conduction edges by internal photoemission were from 0.4 eV too low to 1.4 eV too high. These figures are from before hydrogen was tethered to the anions in the melt. The channel's gap, which the barrier for electrons subtracts, is unchecked, as are the density, the permittivity and the bonds.", "properties": {}}, "known_limit": "Where our DFT code holds a lanthanide's 4f shell in the core, it uses pslibrary's PAW files with an added f projector. That projector was set by agreement with VASP, so a repeat in VASP isn't wholly independent.", "caveats": ["The barriers rest on the dipoles of the film's faces, which the potential and the assumed amount of hydrogen set, and the standard errors leave that out. The potential feels no long-range field, and nothing keeps a film unpolarised. So a stack's barriers are for the film's middle, between faces whose own can differ by 2 eV. An insulator that is grown on a sheet may meet it quite differently, and its screening of the sheet's gap isn't included.", "A stack has a gap if r²SCAN gives it over 0.3 eV at its one k-point. The others are averaged in, and the mean is unsound if they are the majority.", "The learned potential treated Pr as La. DFT has Pr with its 4f shell in the core, so the edges leave out any 4f levels.", "By our own rule, a cell is partly crystallised if its cations' strongest Bragg peak is over half a perfect crystal's. Glassy ones have 0.15 to 0.4 of it, and some lie between.", "The hybrid's gaps of these glasses can miss those of real films by about 2 eV either way. Silica's is 9.9 eV against a measured 8.9 (Afanas'ev and Stesmans, 2000).", "The quick quench leaves defects in some films, such as molecules of water, or silicon with under four anions."], "this_stack": {"electron_barrier_ev": 3.197, "hole_barrier_ev": 0.18, "r2scan_gap_at_one_k_point_ev": 1.182}, "mean_of_all_stacks": {"electron_barrier_ev": 3.317, "hole_barrier_ev": 0.06, "percent_with_a_gap": 100.0}, "partly_crystallised": false, "strongest_bragg_peak_of_the_cations": 0.377, "closest_pair_across_without_hydrogen": {"atoms": "S–O", "angstrom": 2.86}, "hydrogens_on_no_anion": 0, "oxygens_with_two_or_more_hydrogens": 1, "quench_ps": 15.9, "structure_from_learned_potential": {"lattice_angstrom": [[10.97, 0.0, 0.0], [-5.485, 9.5, 0.0], [0.0, 0.0, 25.309]], "sites_fractional": [["W", 0.1668, 0.6806, 0.0551], ["S", 0.8316, 0.3454, 0.9936], ["S", 0.8337, 0.3489, 0.1173], ["W", 0.3329, 0.0137, 0.0558], ["S", 0.0002, 0.6818, 0.9938], ["S", 0.9997, 0.6798, 0.117], ["W", 0.1667, 0.1818, 0.0558], ["S", 0.8328, 0.8481, 0.9944], ["S", 0.8325, 0.8458, 0.1181], ["W", 0.3327, 0.513, 0.0556], ["S", 0.9988, 0.1795, 0.994], ["S", 0.0006, 0.1822, 0.1177], ["W", 0.4991, 0.8484, 0.0573], ["S", 0.1669, 0.5136, 0.9933], ["S", 0.1664, 0.5142, 0.1169], ["W", 0.4984, 0.3462, 0.055], ["S", 0.166, 0.0145, 0.9952], ["S", 0.1661, 0.0141, 0.118], ["W", 0.6664, 0.682, 0.0555], ["S", 0.3335, 0.3478, 0.993], ["S", 0.3337, 0.3473, 0.1171], ["W", 0.834, 0.0141, 0.0568], ["S", 0.4984, 0.6842, 0.9959], ["S", 0.5, 0.68, 0.1176], ["W", 0.6664, 0.1813, 0.0563], ["S", 0.3347, 0.8483, 0.9939], ["S", 0.3307, 0.8471, 0.1175], ["W", 0.8338, 0.5137, 0.055], ["S", 0.4998, 0.1793, 0.9939], ["S", 0.4986, 0.1805, 0.1171], ["W", 0.999, 0.8471, 0.0561], ["S", 0.6666, 0.514, 0.9937], ["S", 0.6665, 0.515, 0.1155], ["W", 0.9994, 0.347, 0.0553], ["S", 0.6667, 0.0137, 0.9963], ["S", 0.6668, 0.0151, 0.1186], ["Pr", 0.6913, 0.2046, 0.6057], ["O", 0.4804, 0.2238, 0.5708], ["O", 0.0027, 0.9857, 0.5888], ["Pr", 0.4042, 0.9669, 0.8457], ["Pr", 0.4004, 0.5663, 0.4782], ["Pr", 0.6138, 0.937, 0.7068], ["B", 0.868, 0.1178, 0.4552], ["O", 0.3556, 0.6602, 0.3952], ["Pr", 0.8975, 0.8784, 0.6695], ["Pr", 0.7651, 0.5559, 0.7347], ["O", 0.4578, 0.9937, 0.6502], ["Pr", 0.9513, 0.3477, 0.7235], ["O", 0.7481, 0.9366, 0.242], ["O", 0.7489, 0.3506, 0.7666], ["O", 0.4077, 0.5513, 0.6264], ["O", 0.45, 0.8346, 0.5032], ["Pr", 0.6527, 0.7696, 0.8301], ["O", 0.8193, 0.3739, 0.3154], ["Pr", 0.1578, 0.3927, 0.5883], ["O", 0.5236, 0.5931, 0.8969], ["O", 0.2604, 0.2149, 0.2718], ["Pr", 0.5514, 0.466, 0.6031], ["O", 0.1814, 0.5241, 0.763], ["O", 0.1409, 0.3077, 0.6802], ["Pr", 0.1094, 0.043, 0.806], ["O", 0.7832, 0.1569, 0.6772], ["O", 0.5766, 0.0513, 0.7763], ["Pr", 0.7245, 0.8155, 0.3803], ["O", 0.2316, 0.2696, 0.8375], ["Pr", 0.947, 0.6764, 0.8623], ["O", 0.3462, 0.9254, 0.3935], ["O", 0.9252, 0.3666, 0.5741], ["Pr", 0.3627, 0.4979, 0.7154], ["O", 0.8971, 0.7315, 0.2747], ["O", 0.722, 0.5914, 0.8285], ["O", 0.1848, 0.5974, 0.6318], ["Pr", 0.989, 0.6243, 0.3292], ["O", 0.6168, 0.6162, 0.5294], ["O", 0.8453, 0.7838, 0.4595], ["O", 0.9547, 0.4731, 0.8695], ["O", 0.3508, 0.7088, 0.2219], ["O", 0.2132, 0.8205, 0.5655], ["O", 0.1689, 0.9168, 0.8777], ["O", 0.394, 0.738, 0.7375], ["O", 0.5729, 0.5882, 0.4124], ["B", 0.2695, 0.962, 0.3611], ["B", 0.3671, 0.6033, 0.2239], ["Pr", 0.9663, 0.4144, 0.4781], ["O", 0.6322, 0.9706, 0.8728], ["O", 0.5052, 0.4098, 0.7499], ["Pr", 0.9935, 0.62, 0.6041], ["Pr", 0.5029, 0.191, 0.7276], ["B", 0.2207, 0.6085, 0.3777], ["Pr", 0.3931, 0.4811, 0.3398], ["O", 0.0951, 0.9164, 0.4615], ["O", 0.2593, 0.0804, 0.3648], ["Pr", 0.212, 0.1768, 0.4613], ["Pr", 0.57, 0.0453, 0.4413], ["O", 0.8388, 0.2001, 0.4219], ["O", 0.2126, 0.8764, 0.3158], ["B", 0.974, 0.8359, 0.4348], ["O", 0.1941, 0.5495, 0.5152], ["Pr", 0.058, 0.9796, 0.2982], ["O", 0.5589, 0.0551, 0.2748], ["O", 0.2761, 0.7237, 0.8219], ["O", 0.8183, 0.4654, 0.399], ["O", 0.5824, 0.7223, 0.3005], ["O", 0.9678, 0.8052, 0.3814], ["O", 0.6389, 0.2659, 0.5007], ["O", 0.9344, 0.5945, 0.5066], ["O", 0.2923, 0.0108, 0.773], ["O", 0.99, 0.1751, 0.4838], ["O", 0.6164, 0.9505, 0.3665], ["Pr", 0.7762, 0.1337, 0.3159], ["Pr", 0.2382, 0.0227, 0.6025], ["Pr", 0.7889, 0.8713, 0.542], ["O", 0.9067, 0.0243, 0.3379], ["O", 0.6472, 0.3469, 0.6576], ["B", 0.1708, 0.1993, 0.6878], ["Pr", 0.6722, 0.6009, 0.2429], ["O", 0.8962, 0.8947, 0.8643], ["Pr", 0.4771, 0.3926, 0.8444], ["Pr", 0.171, 0.7599, 0.7282], ["O", 0.3883, 0.5009, 0.2309], ["O", 0.7575, 0.9824, 0.4646], ["Pr", 0.4218, 0.8317, 0.3086], ["B", 0.3239, 0.6574, 0.7854], ["O", 0.7193, 0.803, 0.7402], ["Pr", 0.4886, 0.2182, 0.2907], ["O", 0.7811, 0.651, 0.6357], ["O", 0.525, 0.2145, 0.8561], ["O", 0.6272, 0.2355, 0.3719], ["O", 0.5711, 0.4507, 0.3105], ["B", 0.7507, 0.3582, 0.3633], ["Pr", 0.2181, 0.7862, 0.4778], ["B", 0.5001, 0.1998, 0.5195], ["O", 0.2972, 0.2192, 0.6688], ["O", 0.2809, 0.372, 0.4153], ["O", 0.9607, 0.557, 0.6978], ["Pr", 0.3991, 0.7764, 0.5961], ["O", 0.0938, 0.8453, 0.6599], ["O", 0.9925, 0.7615, 0.7785], ["O", 0.3108, 0.3522, 0.5299], ["O", 0.9552, 0.2565, 0.8072], ["O", 0.113, 0.5966, 0.4093], ["O", 0.391, 0.1031, 0.4893], ["O", 0.6616, 0.8852, 0.6122], ["O", 0.0764, 0.0836, 0.7158], ["Pr", 0.1434, 0.4319, 0.8507], ["Pr", 0.7132, 0.53, 0.4666], ["Pr", 0.7547, 0.2478, 0.844], ["O", 0.6216, 0.3669, 0.2206], ["O", 0.1976, 0.5835, 0.3244], ["O", 0.4015, 0.5925, 0.8075], ["H", 0.2671, 0.27, 0.241], ["H", 0.641, 0.3278, 0.1899], ["H", 0.6772, 0.8528, 0.2645], ["H", 0.6973, 0.9418, 0.2116], ["H", 0.9036, 0.9399, 0.8977], ["H", 0.1672, 0.9516, 0.9127], ["H", 0.6424, 0.9641, 0.9105], ["H", 0.5824, 0.5976, 0.9259]]}, "structure_after_r2scan": {"lattice_angstrom": [[10.97, 0.0, 0.0], [-5.485, 9.5, 0.0], [0.0, 0.0, 25.309]], "sites_fractional": [["W", 0.1725, 0.701, 0.0546], ["S", 0.8374, 0.3667, 0.9936], ["S", 0.8395, 0.3679, 0.118], ["W", 0.3388, 0.034, 0.055], ["S", 0.0044, 0.6999, 0.9928], ["S", 0.0069, 0.7017, 0.1172], ["W", 0.1722, 0.2016, 0.0552], ["S", 0.8384, 0.8686, 0.9932], ["S", 0.8392, 0.8673, 0.1175], ["W", 0.3395, 0.5343, 0.0551], ["S", 0.005, 0.201, 0.9931], ["S", 0.0061, 0.2016, 0.1175], ["W", 0.5048, 0.8676, 0.0561], ["S", 0.1721, 0.5332, 0.9927], ["S", 0.1723, 0.5345, 0.1169], ["W", 0.5042, 0.3661, 0.0558], ["S", 0.1719, 0.035, 0.9934], ["S", 0.1715, 0.0338, 0.1171], ["W", 0.6721, 0.702, 0.0549], ["S", 0.3392, 0.3676, 0.993], ["S", 0.3379, 0.3669, 0.1173], ["W", 0.8392, 0.0347, 0.0558], ["S", 0.5053, 0.7028, 0.9934], ["S", 0.5064, 0.7007, 0.1172], ["W", 0.6711, 0.2019, 0.0563], ["S", 0.3401, 0.8681, 0.9928], ["S", 0.3373, 0.8672, 0.1174], ["W", 0.8398, 0.534, 0.0559], ["S", 0.5056, 0.2011, 0.9933], ["S", 0.5024, 0.199, 0.1178], ["W", 0.0049, 0.8671, 0.055], ["S", 0.6733, 0.5331, 0.9946], ["S", 0.6719, 0.5356, 0.1172], ["W", 0.005, 0.3674, 0.0552], ["S", 0.6721, 0.0356, 0.9946], ["S", 0.6721, 0.0347, 0.1179], ["Pr", 0.6921, 0.2016, 0.6047], ["O", 0.4773, 0.2124, 0.5715], ["O", 0.9921, 0.9797, 0.5915], ["Pr", 0.3989, 0.9559, 0.8367], ["Pr", 0.4, 0.5572, 0.481], ["Pr", 0.6099, 0.9323, 0.704], ["B", 0.8676, 0.1129, 0.4589], ["O", 0.3549, 0.6554, 0.3984], ["Pr", 0.9068, 0.8725, 0.6745], ["Pr", 0.7537, 0.5453, 0.7287], ["O", 0.4532, 0.9925, 0.6521], ["Pr", 0.9488, 0.3451, 0.7204], ["O", 0.7285, 0.9282, 0.2435], ["O", 0.7415, 0.345, 0.7638], ["O", 0.4084, 0.5578, 0.6256], ["O", 0.4477, 0.8324, 0.502], ["Pr", 0.6457, 0.7497, 0.8261], ["O", 0.8221, 0.3668, 0.3154], ["Pr", 0.1627, 0.3997, 0.5915], ["O", 0.5282, 0.5738, 0.8987], ["O", 0.2509, 0.1701, 0.2619], ["Pr", 0.5376, 0.4519, 0.6021], ["O", 0.1786, 0.5224, 0.7611], ["O", 0.1511, 0.316, 0.6824], ["Pr", 0.1077, 0.0392, 0.8042], ["O", 0.7823, 0.1523, 0.6764], ["O", 0.5755, 0.0543, 0.7725], ["Pr", 0.7299, 0.8215, 0.3878], ["O", 0.2282, 0.2608, 0.8424], ["Pr", 0.9555, 0.6706, 0.8504], ["O", 0.3498, 0.9214, 0.3976], ["O", 0.9275, 0.3645, 0.5752], ["Pr", 0.3673, 0.5149, 0.7155], ["O", 0.9047, 0.7216, 0.2757], ["O", 0.7203, 0.5803, 0.8254], ["O", 0.1874, 0.6063, 0.6376], ["Pr", 0.9902, 0.6123, 0.3338], ["O", 0.6101, 0.6001, 0.5292], ["O", 0.8505, 0.7873, 0.4644], ["O", 0.9425, 0.4555, 0.8702], ["O", 0.3725, 0.7187, 0.2256], ["O", 0.2099, 0.8205, 0.5633], ["O", 0.1651, 0.9062, 0.8746], ["O", 0.3897, 0.748, 0.7446], ["O", 0.5764, 0.5892, 0.4141], ["B", 0.2716, 0.9535, 0.3642], ["B", 0.3901, 0.6142, 0.2277], ["Pr", 0.9634, 0.4049, 0.4802], ["O", 0.6204, 0.9506, 0.8672], ["O", 0.4915, 0.403, 0.7471], ["Pr", 0.9924, 0.6216, 0.6019], ["Pr", 0.495, 0.1826, 0.7208], ["B", 0.2198, 0.5955, 0.3797], ["Pr", 0.406, 0.4892, 0.3456], ["O", 0.1024, 0.9151, 0.4607], ["O", 0.2634, 0.0737, 0.3636], ["Pr", 0.2119, 0.1738, 0.4636], ["Pr", 0.5717, 0.0452, 0.445], ["O", 0.8333, 0.1914, 0.425], ["O", 0.2085, 0.8573, 0.3219], ["B", 0.9761, 0.8314, 0.4378], ["O", 0.1958, 0.5485, 0.5174], ["Pr", 0.0562, 0.9616, 0.3033], ["O", 0.5524, 0.0438, 0.2765], ["O", 0.2397, 0.7072, 0.8231], ["O", 0.8152, 0.4537, 0.3996], ["O", 0.586, 0.7165, 0.3058], ["O", 0.9598, 0.7887, 0.385], ["O", 0.6467, 0.269, 0.5034], ["O", 0.9423, 0.5961, 0.5047], ["O", 0.2888, 0.0096, 0.7695], ["O", 0.9956, 0.1749, 0.4833], ["O", 0.6144, 0.9446, 0.3712], ["Pr", 0.771, 0.1242, 0.3193], ["Pr", 0.2283, 0.0218, 0.598], ["Pr", 0.7771, 0.8525, 0.5485], ["O", 0.9045, 0.0159, 0.3391], ["O", 0.6493, 0.3503, 0.6551], ["B", 0.1755, 0.2028, 0.6871], ["Pr", 0.6749, 0.5898, 0.2508], ["O", 0.8917, 0.8814, 0.8592], ["Pr", 0.475, 0.3769, 0.8406], ["Pr", 0.1677, 0.75, 0.7219], ["O", 0.4102, 0.5101, 0.2302], ["O", 0.7579, 0.9791, 0.4714], ["Pr", 0.4205, 0.8254, 0.3161], ["B", 0.3066, 0.6531, 0.7884], ["O", 0.6947, 0.777, 0.7357], ["Pr", 0.4814, 0.2053, 0.2916], ["O", 0.7802, 0.6558, 0.6293], ["O", 0.5182, 0.2003, 0.8621], ["O", 0.6266, 0.2242, 0.3706], ["O", 0.5693, 0.436, 0.3151], ["B", 0.7492, 0.3486, 0.3629], ["Pr", 0.2138, 0.7719, 0.4766], ["B", 0.5045, 0.2029, 0.5195], ["O", 0.2937, 0.2133, 0.6634], ["O", 0.2858, 0.3705, 0.418], ["O", 0.9533, 0.5509, 0.6948], ["Pr", 0.3949, 0.7821, 0.594], ["O", 0.0963, 0.8438, 0.6564], ["O", 0.9818, 0.7648, 0.7677], ["O", 0.3068, 0.3412, 0.5346], ["O", 0.9502, 0.2439, 0.8022], ["O", 0.1091, 0.5787, 0.4108], ["O", 0.3993, 0.1182, 0.4855], ["O", 0.6469, 0.8941, 0.61], ["O", 0.0804, 0.0887, 0.7159], ["Pr", 0.1335, 0.4186, 0.8464], ["Pr", 0.7236, 0.5348, 0.4663], ["Pr", 0.7459, 0.2345, 0.8377], ["O", 0.6199, 0.3587, 0.219], ["O", 0.201, 0.5724, 0.3261], ["O", 0.3881, 0.5945, 0.8126], ["H", 0.2552, 0.2293, 0.233], ["H", 0.6883, 0.338, 0.2039], ["H", 0.6701, 0.8439, 0.2684], ["H", 0.658, 0.9354, 0.2228], ["H", 0.8995, 0.9315, 0.8915], ["H", 0.1624, 0.9504, 0.9072], ["H", 0.6274, 0.942, 0.9049], ["H", 0.6095, 0.5824, 0.917]]}, "definitions": "The barrier for holes is the channel's valence edge less the insulator's, and that for electrons is the insulator's conduction edge less the channel's. By our own rule, the glass's valence edge passes over one filled level for every 20 anions, which in oxides usually puts it 0.2 to 0.7 eV under the highest, and with nitrogen can put it further. Its conduction edge passes over up to as many empty levels that are spread over fewer than ten atoms.", "run_times": ["r²SCAN and HSE06 on the channel in our DFT code, 2 runs (3 to 12 atoms): 22 to 28 s each on 16 vCPUs (AMD EPYC, Intel Xeon).", "melt, quench and vibrations of the glass with PET-MAD, 6 runs (100 atoms): 1,497 to 2,666 s each on 4 vCPUs (AMD EPYC).", "r²SCAN relaxation of the glass in our DFT code, 6 runs (100 atoms): 175 to 558 s each on 16 vCPUs (AMD EPYC).", "levels of the glass in our DFT code, once with HSE06 and twice with dielectric-dependent PBE0, 6 runs (100 atoms): 219 to 493 s each on 16 vCPUs (AMD EPYC, Intel Xeon).", "melt and quench of the film with PET-MAD, 16 runs (122 atoms): 858 to 2,752 s each on 4 vCPUs (AMD EPYC, Intel Xeon).", "relaxation of the sheet on the film with PET-MAD and D3, 16 runs (158 atoms): 400 to 830 s each on 4 vCPUs (AMD EPYC).", "r²SCAN+rVV10 relaxation of the stack in our DFT code, 16 runs (158 atoms): 98 to 205 s each on 16 vCPUs (AMD EPYC, Intel Xeon)."]}